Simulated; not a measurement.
{"step": "O–H → H on another O, sought towards the channel's middle, in a cell of charge +1", "site": "one of the stack's own O atoms", "place": "0.2 Å into the amorphous HfO₂ from interface 1, amorphous InGa₃Zn₂O₈ under amorphous HfO₂", "stack": "amorphous HfO₂ on amorphous InGa₃Zn₂O₈", "series": ["a proton's hop in amorphous HfO₂, towards the channel's middle, in a stack of amorphous HfO₂ on amorphous InGa₃Zn₂O₈, by its depth at interface 1, amorphous InGa₃Zn₂O₈ under amorphous HfO₂"], "model": "The clean cell has 260 atoms and is 11.0 × 11.0 Å in the plane. It repeats 14 Å of amorphous InGa₃Zn₂O₈ and 12 Å of amorphous HfO₂, with no vacuum. The periodic stack has 14 Å of amorphous InGa₃Zn₂O₈ and 12 Å of amorphous HfO₂, with two abrupt interfaces and no hydrogen. Both glasses were melted and quenched together, with walls to keep their cations from mixing, on the learned potential NEP89, and then annealed on the learned potential PET-MAD, while a restraint kept the layers from polarising along the normal. This one was chosen from 8 that r²SCAN relaxed, by their energies, gaps, built-in fields and odd coordinations. It was quenched as InGaZnO₄, and Ga then replaced half of the In, evenly in depth and on the sites with fewer neighbours. r²SCAN aged it by keeping whichever of 601 local disturbances lowered it, and relaxed its atoms and its period at a fixed area. The glass rearranged on that replacement, with atoms moving by up to 2.3 Å, so a site may have other neighbours than in the InGaZnO₄ stack. It is one model of many possible local structures.", "method": "Plane-wave PAW DFT in our DFT code, with waves that fade out about a cutoff of 510 eV and end at 561, the one k-point (¼, ¼, ¼) and 0.01 eV of Gaussian smearing. A model of springs sketched routes for this step, with its possible partners and the sides from which they meet. A learned potential followed those, and proposed 2 routes. The meta-GGA r²SCAN took a single point at each one's top, and relaxed the ends of the lowest 1, with all atoms free in a fixed lattice. It ran a climbing-image nudged elastic band of five inner images on 1 of them. The screened hybrid HSE06 then relaxed that route's ends and band again. The values in the double range-separated hybrid HISS are single points on HSE06's structures. A charge's periodic images are removed by this study's own solution of Komsa and Pasquarello's model for layered dielectrics. A band edge is the bulk's in the same functional, lined up by the potential in its layer. Every functional's start, top and end were solved with a search for lower electronic states. This is one step at one site of one model, and another mechanism can be lower. The energies have no vibrations, tunnelling or temperature.", "known_errors": "Against 10 measured activation energies of H₂'s reaction with dangling bonds and of the H's loss, with zero-point terms, HSE06 was 0.35 eV off on average (16% of their size). That missed our marks, but beat predicting no change between like cases. The others' mean misses were: HISS 0.36 eV (17%), r²SCAN 0.39 eV (18%). At the Si and Ge of a channel, its barriers counted from H₂ in the gas were on average 0.33 eV too low (21%), and its energies to free an H atom 0.48 eV too high (18%). Some of the measured barriers count from H₂ dissolved in the oxide, which could move that first error by 0.1 eV (6%) either way. Those are all in Si, SiGe, SiC or SiO₂, and no other material's, passivant's or step's energy was checked. In 162 cases drawn at random, a wider search from another seed found a top over 0.1 eV lower in r²SCAN for 11, by up to 1.05 eV (65% of its barrier). In 124 cases, VASP's r²SCAN barrier on the same structures differed by 0.01 eV on average (0.9%).", "conventions": "The reaction energy is the end's less the start's. Each is this route's own local minimum, with the reactants or the products side by side, and their lowest form can lie well under it. Atoms keep their numbers in the clean stack, but for added ones and the site's own H, which follow those, and z runs across the layers. Each near atom is given in one periodic image, so a bond may cross the cell's edge. An IAO charge is an atom's charge in our DFT code's intrinsic atomic orbitals. This thin cell's gap is wider than the bulk's, so it can hold a carrier on atoms that it would leave in a thick layer.", "bonds_in_HSE06": {"broken": ["In23–O114", "O113–H261"], "formed": ["In23–O113", "O114–H261"]}, "barrier_eV": {"HSE06": 0.25, "HISS": 0.34, "r²SCAN": 0.2}, "reverse_barrier_eV": {"HSE06": 0.16, "HISS": 0.19, "r²SCAN": 0.15}, "reaction_energy_eV": {"HSE06": 0.09, "HISS": 0.15, "r²SCAN": 0.04}, "agreement_of_the_functionals": {"spread_of_the_barrier": "0.14 eV, or 56% of HSE06's barrier", "all_give_the_reaction_energy_one_sign": true}, "paths": {"HSE06": {"distance_along_it_angstrom": [0.0, 0.25, 0.61, 0.88, 1.23, 1.52, 1.82], "uncorrected_energy_eV": [0.0, 0.01, 0.03, 0.07, 0.24, 0.12, 0.08], "lengths_angstrom": {"In23–O113": [2.75, 2.7, 2.6, 2.5, 2.38, 2.34, 2.27], "In23–O114": [2.15, 2.22, 2.43, 2.57, 2.59, 2.65, 2.73], "O113–H261": [0.99, 0.99, 0.99, 1.01, 1.24, 1.54, 1.68], "O114–H261": [1.61, 1.62, 1.61, 1.55, 1.2, 1.02, 0.99]}}, "r²SCAN": {"distance_along_it_angstrom": [0.0, 0.31, 0.66, 0.97, 1.17, 1.39, 1.57], "uncorrected_energy_eV": [0.0, 0.01, 0.05, 0.19, 0.11, 0.05, 0.04], "lengths_angstrom": {"In23–O113": [2.67, 2.61, 2.49, 2.4, 2.38, 2.32, 2.28], "In23–O114": [2.29, 2.44, 2.61, 2.6, 2.63, 2.7, 2.74], "O113–H261": [0.99, 1.0, 1.02, 1.24, 1.47, 1.63, 1.69], "O114–H261": [1.64, 1.62, 1.54, 1.21, 1.05, 1.01, 1.0]}}}, "hydrogen's_vibrations_in_r²SCAN": {"moving_atoms_with_all_others_held": ["H261"], "harmonic_modes_per_cm": {"start": [722, 1139, 3022], "top": ["882i", 1174, 1505], "end": [841, 1171, 2957]}, "zero_point_energy_to_add_eV": {"barrier": {"H": -0.137, "D": -0.097}, "reverse_barrier": {"H": -0.142, "D": -0.1}, "reaction_energy": {"H": 0.005, "D": 0.004}}}, "rates": {"about": "Estimates as (kT/h) exp(−barrier/kT), with any zero-point term above, and with no entropy or tunnelling. They are for atoms that already lie as at that end, so the supply of a reactant isn't in them. A barrier under 0.15 eV has none, nor has a path with no top between its ends, or an end that is held or that lies over a dip. The isotope ratio is from the harmonic partition functions of the modes above. An error of 0.1 eV is a factor of 18 at 125 °C, and of 6 at 400 °C.", "forward at 125 °C": {"log10_per_second": {"HISS": 10.3}, "rate_over_that_with_D_for_every_moving_H": 3.5}, "forward at 400 °C": {"log10_per_second": {"HISS": 11.6}, "rate_over_that_with_D_for_every_moving_H": 2.2}}, "electrons_in_HSE06": {"gap of amorphous InGa₃Zn₂O₈, eV": 2.86, "start": {"iao_charges": {"H261": 0.36, "O113": -0.77, "O114": -0.96}}, "top": {"iao_charges": {"H261": 0.36, "O113": -0.83, "O114": -0.9}}, "end": {"iao_charges": {"H261": 0.37, "O113": -0.84, "O114": -0.84}}}, "ends_in_HSE06": {"start": [{"atom": "H261", "bonds_angstrom": {"O113": 0.985}}, {"atom": "O113", "bonds_angstrom": {"H261": 0.985, "Hf144": 2.12, "Hf178": 2.155}, "bond_angles_degrees": [99.7, 107.3, 142.4]}, {"atom": "O114", "bonds_angstrom": {"Ga33": 1.891, "Zn51": 2.02, "In23": 2.154, "Hf161": 2.738}, "bond_angles_degrees": [89.8, 91.5, 94.4, 102.2, 111.0, 146.3]}], "end": [{"atom": "H261", "bonds_angstrom": {"O114": 0.993}}, {"atom": "O113", "bonds_angstrom": {"Hf144": 2.084, "Hf178": 2.182, "In23": 2.265}, "bond_angles_degrees": [91.6, 97.2, 152.9]}, {"atom": "O114", "bonds_angstrom": {"H261": 0.993, "Ga33": 2.009, "Zn51": 2.134, "Hf161": 2.276}, "bond_angles_degrees": [89.8, 98.5, 100.8, 104.2, 130.2, 138.6]}]}, "near_atoms_in_HSE06_angstrom": {"start": {"H261": [0.15, 0.41, 0.14], "O114": [-0.28, -0.74, -0.9], "O113": [0.59, 1.16, 0.6], "In23": [1.61, -0.04, -1.65], "O137": [-0.51, -0.99, 2.06], "Zn51": [-1.59, 0.49, -1.81], "O259": [2.11, -1.88, -0.57], "Hf178": [0.34, 0.87, 2.72], "O257": [-2.57, 0.99, -0.29], "Hf161": [-1.55, -2.38, 0.9], "Ga33": [-0.5, -2.06, -2.24], "O196": [0.05, 1.13, -2.98], "Hf144": [2.37, 2.32, 0.6], "O117": [-1.49, 1.92, 2.43], "O91": [3.23, 0.52, 0.02], "O242": [2.26, -0.73, 2.38], "O212": [2.1, 2.15, -1.61], "O213": [-1.14, -3.26, -1.02], "O209": [-1.64, -1.0, -3.2], "O210": [-3.22, -1.1, 1.46], "O193": [1.26, 2.71, 2.37], "O79": [1.12, -2.0, -3.23]}, "top, those over 0.1 Å from the start": {"H261": [0.0, 0.0, 0.0], "O114": [-0.59, -0.84, -0.62], "O113": [0.71, 0.92, 0.43], "In23": [1.64, 0.04, -1.58], "O259": [2.0, -1.79, -0.55], "Hf178": [0.29, 0.89, 2.61], "O196": [0.08, 1.07, -2.84], "O91": [3.35, 0.53, 0.01], "O193": [1.2, 2.71, 2.26]}, "end, those over 0.1 Å from the start": {"H261": [-0.23, -0.26, -0.06], "O114": [-0.75, -0.9, -0.61], "O113": [0.8, 0.98, 0.43], "In23": [1.64, 0.11, -1.49], "Zn51": [-1.77, 0.5, -1.85], "O259": [1.94, -1.76, -0.54], "Hf178": [0.32, 0.9, 2.55], "O196": [0.08, 1.07, -2.81], "O117": [-1.49, 1.9, 2.3], "O91": [3.39, 0.56, 0.01], "O212": [2.18, 2.25, -1.64], "O213": [-1.06, -3.35, -1.02], "O193": [1.21, 2.75, 2.28]}}, "run_times": ["r²SCAN relaxation in our DFT code (260 atoms): 227 s on 16 vCPUs (AMD EPYC).", "r²SCAN single point with a search for lower states in our DFT code, 4 runs (260 to 261 atoms): 201 to 287 s each on 32 vCPUs (AMD EPYC).", "sketches of the reaction's routes from a model of springs: 4 s on 2 vCPUs (AMD EPYC).", "searches for saddles and their ends with a learned potential, and not DFT (261 atoms): 20 s on one shared H100.", "r²SCAN single point in our DFT code, 2 runs (261 atoms): 79 to 81 s each on 16 vCPUs (AMD EPYC).", "r²SCAN relaxation of a reaction's end in our DFT code, 2 runs (261 atoms): 210 to 220 s each on 16 vCPUs (AMD EPYC, Intel Xeon).", "r²SCAN elastic band in our DFT code (261 atoms): 603 s on 32 vCPUs (AMD EPYC).", "HSE06 relaxation in our DFT code (260 atoms): 405 s on 32 vCPUs (AMD EPYC).", "HSE06 single point with a search for lower states in our DFT code (260 atoms): 1,134 s on 32 vCPUs (AMD EPYC).", "HSE06 relaxation of a reaction's end in our DFT code, 2 runs (261 atoms): 22 to 25 s each on one H100.", "HSE06 elastic band in our DFT code (261 atoms): 120 s on one H200.", "HSE06 single point with a search for lower states in our DFT code, 2 runs (261 atoms): 62 to 64 s each on one H200.", "HSE06 single point with a search for lower states in our DFT code (261 atoms): 65 s on one H100.", "HISS single point with a search for lower states in our DFT code, 3 runs (261 atoms): 79 to 104 s each on one H100.", "HISS single point with a search for lower states in our DFT code (260 atoms): 1,857 s on 32 vCPUs (Intel Xeon).", "r²SCAN displacements of hydrogen in our DFT code, 3 runs (261 atoms): 325 to 361 s each on 16 vCPUs (AMD EPYC)."]}